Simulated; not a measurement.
{"formula": "NaRaScSi2O7", "space_group": "P2_1/m", "property": "band gap", "method": {"name": "HSE06, without phonons or spin–orbit coupling, but for the values that name the coupling", "program": "dft"}, "notes": ["The change that spin–orbit coupling makes to the gap is from HSE06 made self-consistent with it.", "Coordinates of k are in the reciprocal axes of the conventional cell.", "The remaining notes are on the crystal's structure and ground state.", "Nearly all the compounds of Ra from which the hull is built are copies of like elements' compounds, so a missing competing phase is likelier than usual."], "structure": {"cell": {"a": 6.936, "b": 5.678, "c": 8.866, "beta": 109.44}, "sites": [["Na", "2e", 0.222, 0.25, 0.0091], ["Ra", "2e", 0.2094, 0.25, 0.5395], ["Sc", "2e", 0.7991, 0.25, 0.7354], ["Si", "2e", 0.5489, 0.25, 0.3168], ["Si", "2e", 0.8604, 0.25, 0.1564], ["O", "2e", 0.6195, 0.25, 0.1549], ["O", "2e", 0.7522, 0.25, 0.476], ["O", "2e", 0.8631, 0.25, 0.9757], ["O", "4f", 0.033, 0.51, 0.7514], ["O", "4f", 0.4143, 0.0159, 0.3079]], "relaxed_in": "r²SCAN", "starting_structure": "a guess, made by putting other elements into another crystal's structure, with its cell estimated from like compounds, by learned potentials and a fit to DFT's volumes"}, "values": {"band_gap_eV": 6.21, "gap_type": "indirect", "valence_top_at": "zone-boundary point k = (0.5, 0, 0)", "conduction_bottom_at": "Γ", "least_direct_gap_eV": 6.25, "least_direct_gap_at": "Γ", "band_gap_with_spin_orbit_eV": 6.2, "least_direct_gap_with_spin_orbit_eV": 6.25}, "ground_state": {"method": "r²SCAN", "program": "dft", "energy_above_hull_meV_per_atom": 1, "band_gap_eV": 5.21, "band_gap_with_spin_orbit_eV": 5.21, "magnetic_order": "none"}, "notes_on_the_results": {"on_the_method": {"known_error": "In our tests on 19 crystals other than halides to which it gave over 6 eV, HSE06 missed the measured gap, mostly an edge of absorption, by 0.65 eV on average, and was usually too narrow."}}, "run_times": {"this_property": ["HSE06 single point with band energies (24 atoms, 18 k-points, bands at 7 k-points): 17 s on 32 vCPUs (Intel Xeon).", "HSE06 single point with band energies (24 atoms, 12 k-points, bands at 1 k-point): 24 s on 16 vCPUs (Intel Xeon).", "HSE06+SOC single point with band energies (24 atoms, 12 k-points, bands at 1 k-point): 7.2 min on 32 vCPUs (Intel Xeon).", "Together these used 4.1 vCPU-hours."]}}